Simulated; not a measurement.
{"formula": "Cr2B", "space_group": "I4/mcm", "property": "surface energy and work function", "of": {"face": "(1 0 0)", "termination": "half a plane of B, with Cr at 0.85 Å beneath it as cut"}, "method": {"name": "r²SCAN on a slab", "program": "dft", "known_error": "In our r²SCAN tests, work functions were 0.2 eV too low on average and up to 0.7 (37 faces of 16 crystals), and five elements' mean surface energies within 21% of measurement; compounds' are untested."}, "notes": ["The slab has no spin, so any moment that Cr would take up at the face is left out.", "The surface stress is rough: in our test on one face of a metal, it went from 0.8 to 1.9 N/m with the mesh and the thickness.", "The cut leaves half of one plane on each side, and a face that ends in a whole plane can have very different values.", "The cut breaks 46.1 Cr–Cr (2.40 to 2.72 Å), 36.9 Cr–B (2.18 Å) and 4.6 B–B (2.12 Å) bonds per nm², for the two new faces together.", "The slab is bare and stoichiometric. A learned potential (PET-OMat) chose its cut and starting positions, from which r²SCAN relaxed it. A reconstruction may have been missed, and no other thickness was tried.", "The remaining notes are on the crystal's structure and ground state.", "A real form can lie above another if it is made at high pressure or temperature. DFT can also misrank two forms, as r²SCAN puts rutile above anatase, and hcp Co above bcc.", "r²SCAN puts the magnetic metals Cr, Fe and Co too low in energy beside many of their compounds, so one that has been made can seem unstable, most of all where that element is among its competing phases."], "values": {"surface_energy_J_per_m2": 4.07, "work_function_eV": 4.65, "tensile_surface_stress_averaged_over_directions_N_per_m": 2.2, "outer_atoms_move_out_from_slab_middle_A": {"B": -0.17}}, "measured": ["Measured on Cr2B (phase not stated): work function 2.46 eV (thermionic emission).", "Measured on Cr2B (phase not stated): work function 2.58 eV (298 K)."], "structure": {"cell": {"a": 5.108, "c": 4.245}, "sites": [["Cr", "8h", 0.166, 0.666, 0], ["B", "4a", 0, 0, 0.25]], "relaxed_in": "r²SCAN", "starting_structure": "a measured one from the Crystallography Open Database", "slab": {"atoms": 60, "thickness_A": 12.8, "surface_cell": {"a": 6.64, "b": 6.64, "gamma": 79.5}}}, "ground_state": {"method": "r²SCAN", "program": "dft", "energy_above_hull_meV_per_atom": 66, "magnetic_order": "none"}, "notes_on_the_results": {"notes": ["Another cut of this face gives 4.24 J/m², as the mean of its two sides.", "The remaining notes are on the crystal's structure and ground state.", "Another structure of this formula, one from the Materials Project in space group Fddd, lies 7 meV per atom below the crystal."]}, "run_times": {"this_property": ["The learned potential PET-OMat, first guess at the structure, which DFT may not use (6 atoms): 9 s on 4 vCPUs (Intel Xeon).", "The learned potential PET-OMat, screening and relaxations of candidate slabs, 4 runs (at most 112 atoms): from 47 s (1 face) to 3.2 min (13 faces) on 16 vCPUs (AMD EPYC), summing to 5.9 min.", "r²SCAN relaxation in a fixed cell, 4 runs (cell with vacuum): from 24 s (24 atoms, 81 k-points, 6 steps) to 1.9 min (60 atoms, 36 k-points, 7 steps) on 16 vCPUs (AMD EPYC), summing to 4.0 min.", "r²SCAN single point, 5 runs: from 25 s (24 atoms, 169 k-points, cell with vacuum) to 74 s (60 atoms, 81 k-points, cell with vacuum) on 16 vCPUs (AMD EPYC), summing to 3.7 min.", "r²SCAN single point, 3 runs (6 atoms): from 30 s (3,042 k-points) to 34 s (3,718 k-points) on 4 vCPUs (AMD EPYC), summing to 97 s.", "Together these used 3.7 vCPU-hours.", "These runs were for 4 cuts of its faces together."]}}